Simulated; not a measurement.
{"formula": "Sr3RhIn3Sn2", "space_group": "P-62m", "property": "optical response and colour of a metal", "method": {"name": "r²SCAN", "program": "dft", "known_error": "In our tests on 21 metals, its reflectance near 633 nm missed the measured one by 4 percentage points in the median, but by 19 to 28 in copper, TiN and AuAl₂, and in an earlier test by 38 in VN."}, "notes": ["The spectrum is that of independent particles, without local fields or spin–orbit coupling. The free electrons' damping isn't calculated, but taken as 0.1 eV. The transitions between bands are smeared by 0.1 eV, and their lifetimes, which would smooth peaks and dips, are left out.", "A reflectance is a flat surface's at normal incidence, and the colour is that of its mirror reflection in daylight. They and ε are means over polarisations. The film is free-standing and has that mean ε, and the sunlight is AM1.5G. The sphere is far smaller than the wavelength, and a value for a range is a mean over photon energy. The dip is the lowest clear local minimum from 390 to 750 nm, and its place is only rough.", "The lowest plasmon is taken as the first energy at which ε₁ rises through zero with an ε₂ under 2, or under 5 if that zero is sharp. The strongest peak of energy loss can lie far higher. Over 8 eV ε₁ often grazes zero, so the plasmon can be many eV wide, and another zero could have counted. Its energy hasn't been tested against measurement."], "structure": {"cell": {"a": 7.746, "c": 4.785}, "sites": [["Sr", "3f", 0.4001, 0, 0], ["Rh", "1a", 0, 0, 0], ["In", "3g", 0.7733, 0, 0.5], ["Sn", "2d", "1/3", "2/3", 0.5]], "relaxed_in": "r²SCAN", "starting_structure": "a calculated one from the Alexandria database"}, "values": {"unscreened_plasma_energy_of_free_electrons_eV": 3.22, "least_unscreened_plasma_energy_over_polarisations_eV": 2.61, "polarisation_of_plasmon_and_onset": "across c", "lowest_plasmon_eV": 11.59, "interband_onset_eV": null, "reflectance_percent": {"450 nm": 48, "550 nm": 49, "633 nm": 56, "650 nm": 56}, "permittivity_at_633_nm": {"ε1": -2.1, "ε2": 20}, "dip_in_reflectance": {"wavelength_nm": 400, "reflectance_percent": 47}, "interband_ε2": {"0.5 eV": 18, "0.75 eV": 17, "1 eV": 25, "1.25 eV": 34, "1.5 eV": 23, "2 eV": 19, "3 eV": 11, "5 eV": 5.6}, "plasmonic_quality_−ε1/ε2_at_633_nm": 0.11, "colour_CIELAB": {"L*": 77, "a*": 2, "b*": 3, "C*": 4}, "sunlight_absorbed_by_an_opaque_piece_percent": 47, "daylight_through_a_10_nm_film_percent": 26, "width_of_hyperbolic_range_eV": 0.0, "absorption_of_a_small_sphere_in_water_um2_per_um3": {"400 to 700 nm": 17, "700 to 1350 nm": 5.1}, "mean_interband_ε2_from_800_to_2500_nm": 24}, "ground_state": {"method": "r²SCAN", "program": "dft", "energy_above_hull_meV_per_atom": 69, "magnetic_order": "none"}, "notes_on_the_results": {"notes": ["The free electrons' plasma energy is 3.22 eV (3.5 across c and 2.6 along c). The plasmon is given for light polarised across c, where the crystal conducts best. That polarisation's ε₁ first rises through zero at 0.64 eV, but with an ε₂ of 17 that is too damped to count as a plasmon. The lowest zero that is sharp, or has little loss, is the plasmon at 11.59 eV.", "Up to 8 eV, the mean ε₂ of the transitions between bands has a local peak of 34 at 1.2 eV. For light polarised across c, the ε₂ of the transitions between bands is already over 1 at 0.3 eV, the lowest energy that is looked at, so no onset is given. A clear window, in which it stays under 1 just above the plasmon, is looked for only where the plasmon lies under 5 eV.", "The absorption of a small sphere of it in water has no strong, clear peak between 0.5 and 5 eV, but rises to 105 μm² per μm³ by 5 eV. The sphere's plasmon needs ε₁ near −3.5 and a small ε₂.", "From 2.49 eV to 4.25 eV, ε₁ is negative for one polarisation and positive for another, and that is the widest of several such stretches. But to count as hyperbolic it has to be larger in size than ε₂ in both, and no such range is 0.05 eV wide. Within that stretch it comes nearest at 3.64 eV, where ε is −6.5 + 8.9i across c and 4.5 + 8.4i along c."]}, "run_times": {"this_property": ["r²SCAN single point with independent-particle optics (9 atoms, 324 k-points, 146 bands, k·p interpolation between the k-points): 1.9 min on 4 vCPUs (AMD EPYC)."]}}